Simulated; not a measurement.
{"formula": "BaGaAlTe4", "space_group": "P4/nbm", "property": "band gap", "method": {"name": "HSE06, without phonons or spin–orbit coupling, but for the values that name the coupling", "program": "dft", "known_error": "In our tests on 150 semiconductors to which it gave 1 to 4 eV, HSE06 missed the measured gap by 0.3 eV on average, and was up to about 1 eV too narrow in ionic ones."}, "notes": ["The change that spin–orbit coupling makes to the gap is from HSE06 made self-consistent with it.", "In our tests on 16 gaps under 4 eV, HSE06 with the coupling was 0.2 eV narrower than measured on average, and it can be 1 eV narrower in an ionic crystal."], "structure": {"origin_choice": 2, "cell": {"a": 8.511, "c": 6.724}, "sites": [["Ba", "2a", 0.25, 0.25, 0], ["Ga", "2c", 0.75, 0.25, 0], ["Al", "2d", 0.75, 0.25, 0.5], ["Te", "8m", 0.0812, 0.9188, 0.2525]], "relaxed_in": "r²SCAN+rVV10", "starting_structure": "a calculated one, made by putting other elements into a structure from the Materials Project or the Crystallography Open Database and relaxing it with the learned potential PET-OMat"}, "values": {"band_gap_eV": 1.67, "gap_type": "direct", "valence_top_at": "Γ", "conduction_bottom_at": "Γ", "least_direct_gap_eV": 1.67, "band_gap_with_spin_orbit_eV": 1.41, "least_direct_gap_with_spin_orbit_eV": 1.41}, "ground_state": {"method": "r²SCAN+rVV10", "program": "dft", "energy_above_hull_meV_per_atom": 0, "band_gap_eV": 1.3, "band_gap_with_spin_orbit_eV": 1.05, "magnetic_order": "none"}, "run_times": {"this_property": ["HSE06 single point with band energies (14 atoms, 36 k-points, bands at 4 k-points): 38 s on 16 vCPUs (AMD EPYC).", "HSE06 single point (14 atoms, 8 k-points): 11 s on 16 vCPUs (AMD EPYC).", "HSE06+SOC single point (14 atoms, 8 k-points): 75 s on 16 vCPUs (AMD EPYC).", "Together these used 33 vCPU-minutes."]}}